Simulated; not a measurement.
{"formula": "Mg6CdZnO8", "space_group": "P4/mmm", "property": "electric field gradients and quadrupole couplings", "method": {"name": "r²SCAN", "program": "dft", "known_error": "In our tests on 74 crystals, 83 quadrupole couplings of various elements lay typically 10% from the measured ones, and within 25% four times in five, though small ones can be far off."}, "notes": ["The gradients are for atoms at rest. Vzz is the tensor's principal value of largest size. A coupling is the size of eQVzz/h, for the isotope's tabulated quadrupole moment Q (Stone, IAEA, INDC(NDS)-0833, 2021). A site's number counts its element's sites in the structure's order.", "The remaining notes are on the crystal's structure and ground state.", "The gap of an oxide of Zn, Cd, In or tetravalent Sn in r²SCAN is often half the real one."], "caution": "Some of these results are doubtful; see the notes after them.", "values": {"sites": {"Mg1": {"Vzz_1e21_V_per_m2": -1.9, "asymmetry": 0.0, "isotope": "25Mg", "quadrupole_coupling_size_MHz": 9.15, "highest_NQR_line_MHz": 2.74}, "Mg2": {"Vzz_1e21_V_per_m2": -0.072, "asymmetry": 0.0, "isotope": "25Mg", "quadrupole_coupling_size_MHz": 0.344, "highest_NQR_line_MHz": 0.103}, "Mg3": {"Vzz_1e21_V_per_m2": -0.1, "asymmetry": 0.38, "isotope": "25Mg", "quadrupole_coupling_size_MHz": 0.481, "highest_NQR_line_MHz": 0.14}, "Cd": {"Vzz_1e21_V_per_m2": 7.82, "asymmetry": 0.0}, "Zn": {"Vzz_1e21_V_per_m2": -0.45, "asymmetry": 0.0, "Vzz_axis": "along c (towards a neighbouring O)", "isotope": "67Zn", "quadrupole_coupling_size_MHz": 1.34, "highest_NQR_line_MHz": 0.402}, "O1": {"Vzz_1e21_V_per_m2": -2.45, "asymmetry": 0.96, "isotope": "17O", "quadrupole_coupling_size_MHz": 1.52, "highest_NQR_line_MHz": 0.404}, "O2": {"Vzz_1e21_V_per_m2": 0.77, "asymmetry": 0.47, "isotope": "17O", "quadrupole_coupling_size_MHz": 0.477, "highest_NQR_line_MHz": 0.138}, "O3": {"Vzz_1e21_V_per_m2": -0.26, "asymmetry": 0.0, "isotope": "17O", "quadrupole_coupling_size_MHz": 0.16, "highest_NQR_line_MHz": 0.048}, "O4": {"Vzz_1e21_V_per_m2": 1.75, "asymmetry": 0.0, "isotope": "17O", "quadrupole_coupling_size_MHz": 1.08, "highest_NQR_line_MHz": 0.325}}}, "structure": {"cell": {"a": 4.311, "c": 8.585}, "sites": [["Mg", "1a", 0, 0, 0], ["Mg", "1c", 0.5, 0.5, 0], ["Mg", "4i", 0, 0.5, 0.2446], ["Cd", "1b", 0, 0, 0.5], ["Zn", "1d", 0.5, 0.5, 0.5], ["O", "2e", 0, 0.5, 0.5], ["O", "2f", 0, 0.5, 0], ["O", "2g", 0, 0, 0.2336], ["O", "2h", 0.5, 0.5, 0.2478]], "relaxed_in": "r²SCAN", "starting_structure": "a calculated one from the Alexandria database"}, "ground_state": {"method": "r²SCAN", "program": "dft", "energy_above_hull_meV_per_atom": 77, "magnetic_order": "none"}, "notes_on_the_results": {"notes": ["Where the asymmetry is near 1, Vzz's sign and axis say little."]}, "run_times": {"this_property": ["r²SCAN single point with electric field gradients (16 atoms, 216 k-points): 12 s on 4 vCPUs (AMD EPYC)."]}}